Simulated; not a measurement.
{"subject": "Diffusion of V along the coincidence interface of Rh(111) with Ti-terminated TiN(111)", "series": ["Solutes and the host's own atoms diffusing along the coincidence interface of Rh(111) with Ti-terminated TiN(111), in which the moving element changes", "Diffusion of V along interfaces of Rh (fcc), in which the liner or cap changes"], "method": "Plane-wave PAW r²SCAN, at a cutoff of 510 eV, with no spin–orbit coupling, zero-point energy, tunnelling or entropy. The periodic cell has 187 sites and one defect, 10.7 Å from its images. Its size is fixed, as are the atoms at its second interface, 13.2 Å away through the Rh and 9.4 Å on the other side. The perfect crystal's cell has 108 sites, and meshes that are about as dense. A learned potential proposed the defect's forms and the hops between them, some of several atoms at once, from 4.5 Å into the Rh, where heights are negative, to 1.0 Å beyond the interface. The guest wasn't tried on the sites of the TiN or inside that, where it may lie lower. An optimiser of ours then relaxed on r²SCAN's forces the forms that might be lowest, and the forms and saddles of the lowest routes, aiming at 0.03 eV/Å, on 4 k-points and with a Gaussian smearing of 0.25 eV. It passed by those of the host's hops that the potential, corrected by the case's DFT results, put about 0.3 eV or more under their route's top. Hops in which atoms pass from site to site in a ring round the cell were left out. Each relaxed hop was traced from end to end, in steps that move no atom by more than about 1 Å, so a short one may have no points but its ends and its top. No frequencies were calculated. Each energy is a single point on 25 k-points, with a search for lower electronic states, extrapolated from a smearing of 0.15 eV. There the program solves a few k-points and interpolates to the rest, and the search's trials take a coarser mesh. The other methods are such single points on r²SCAN's deciding structures, on 25 k-points, scaled to their own volume of Rh: PBEsol (480 eV, lengths × 0.9943) and RPBE (480 eV, lengths × 1.0142). Lengths, charges and moments are r²SCAN's. A route is a chain of hops that carries V on without end, at least partly along the named direction, and its migration barrier is its highest point over that defect's lowest form. A guest and its vacancy or extra atom travel together, within about half the cell's width, so routes on which they part are left out. Each activation energy counts from the lowest state in its own cell, so where the interface binds the mover it can have a higher one than the crystal and still carry more. An activation energy adds the cost of forming that defect from the lowest state of V in the same cell, with the host's atoms taken from or given to the perfect crystal.", "known_errors": "In random cases without a gap, a second search, twice as hard and on another potential, changed the easiest direction's value by 0.03 eV on average (2% of the mean value), and by over 0.1 eV in 4 of 32, and the other direction's by 0.02 eV on average (1% of the mean value), and by over 0.1 eV in 3 of 32. In tests, mostly of metals' grain boundaries, a new search in a cell of about twice the area changed the easiest direction's value by 0.15 eV on average (8% of the mean value), and by over 0.1 eV in 7 of 12, and the other direction's by 0.13 eV on average (6% of the mean value), and by over 0.1 eV in 3 of 11. One ordered boundary or interface at 0 K isn't a real one, which is more disordered and has many routes.", "lab_check": "This sort missed its lab check, of activation energies along wires' interfaces. Differences between liners or caps were off by 0.39 eV, or 128% of their measured size. Real liners and caps are often amorphous, and ours are crystals.", "clean_interface": {"method": "r²SCAN", "surface_cells_of_wire_and_partner": [16, 13], "angle_between_their_shortest_lattice_vectors_deg": 13.9, "wire_strain_percent": 0, "partner_principal_strains_percent": [-0.4, -0.4], "wire_thickness_A": 13.2, "partner_thickness_A": 9.4, "wire_atoms_in_a_full_layer": 16, "wire_atoms_added_at_the_interface": 0, "wires_outer_layers": [{"atoms": 16, "spacing_from_the_partners_first_layer_A": 2.15}], "pairs_across_the_interface": {"Rh-N": {"shortest_A": 3.32}, "Rh-Ti": {"shortest_A": 2.34, "within_3.62_A": {"pairs_per_nm2": 54.0, "mean_A": 2.91}}}, "work_of_separation_J_m2": 5.56, "work_of_parting_one_layer_within_the_wire_J_m2": 3.4, "found_by": "learned potentials' searches over translations and the number of the wire's atoms, with the lowest forms relaxed in r²SCAN. The orientation and termination were chosen, and the interface was kept sharp."}, "doubts": ["Some of these results are doubtful; see the notes after them."], "in_the_perfect_crystal": [{"defect": "V on a site", "searched": {"PET-MAD": {"starts": 5, "forms": 1}, "r²SCAN": {"forms": 1}}, "forms": [{"form": "A", "V": {"neighbours_A": {"Rh": [2.65, 2.65, 2.65, 2.65, 2.65, 2.65, 2.65, 2.65, 2.65, 2.65, 2.65, 2.65]}, "next_atom_beyond_those_A": 3.8, "Voronoi_volume_A3": 13.2, "from_the_nearest_Rh_site_A": 0.0, "Bader_charge_e": 1.3, "moment_muB": 0.0}, "over_the_lowest_form_eV": {"r²SCAN": 0.0}}], "lowest_form_over_the_lowest_state_of_V_here_eV": {"r²SCAN": 0.0, "PBEsol": 0.0, "RPBE": 0.0}}, {"defect": "V in place of Rh, with one Rh vacancy", "searched": {"PET-MAD": {"starts": 20, "forms": 4, "paths": 11}, "r²SCAN": {"forms": 2, "paths": 2}}, "forms": [{"form": "A", "V": {"neighbours_A": {"Rh": [2.62, 2.62, 2.62, 2.63, 2.64, 2.66, 2.66, 2.68, 2.68, 2.68, 2.68, 2.73]}, "next_atom_beyond_those_A": 3.76, "Voronoi_volume_A3": 13.3, "from_the_nearest_Rh_site_A": 0.06, "Bader_charge_e": 1.31, "moment_muB": 0.0}, "emptiest_Rh_site_before_it_was_emptied": {"neighbours_A": {"Rh": [2.69, 2.69, 2.69, 2.69, 2.69, 2.69, 2.69, 2.69, 2.69, 2.69, 2.69, 2.69]}, "next_atom_beyond_those_A": 3.8, "Voronoi_volume_A3": 13.7}, "nearest_atom_to_that_site_now_A": 2.64, "V_to_that_A": 5.32, "over_the_lowest_form_eV": {"r²SCAN": 0.0}}, {"form": "B", "V": {"neighbours_A": {"Rh": [2.6, 2.6, 2.6, 2.6, 2.65, 2.65, 2.67, 2.67, 2.68, 2.68, 2.68]}, "next_atom_beyond_those_A": 3.74, "Voronoi_volume_A3": 14.0, "from_the_nearest_Rh_site_A": 0.04, "Bader_charge_e": 1.29, "moment_muB": 0.0}, "emptiest_Rh_site_before_it_was_emptied": {"neighbours_A": {"Rh": [2.69, 2.69, 2.69, 2.69, 2.69, 2.69, 2.69, 2.69, 2.69, 2.69, 2.69, 2.69]}, "next_atom_beyond_those_A": 3.8, "Voronoi_volume_A3": 13.7}, "nearest_atom_to_that_site_now_A": 2.61, "V_to_that_A": 2.65, "over_the_lowest_form_eV": {"r²SCAN": 0.18}}], "lowest_form_over_the_lowest_state_of_V_here_eV": {"r²SCAN": 1.75, "PBEsol": 1.99, "RPBE": 1.64}, "main_hops": [{"hop": 1, "between_forms": ["B", "B"], "atoms_that_move_A": [["V", 2.61]], "V_at_the_top": {"neighbours_A": {"Rh": [2.36, 2.36, 2.37, 2.37]}, "next_atom_beyond_those_A": 2.9, "Voronoi_volume_A3": 16.5, "Bader_charge_e": 1.31, "moment_muB": 0.0}, "top_over_its_two_ends_eV": {"r²SCAN": [1.46, 1.46]}, "top_over_the_lowest_form_eV": {"r²SCAN": 1.64}}, {"hop": 2, "between_forms": ["B", "B"], "atoms_that_move_A": [["Rh", 2.54]], "Rh_at_the_top": {"neighbours_A": {"V": [2.27], "Rh": [2.47, 2.49, 2.64, 2.75, 2.75]}, "next_atom_beyond_those_A": 3.12, "Voronoi_volume_A3": 17.1, "Bader_charge_e": -0.1, "moment_muB": -0.0}, "top_over_its_two_ends_eV": {"r²SCAN": [1.59, 1.59]}, "top_over_the_lowest_form_eV": {"r²SCAN": 1.78}}], "lowest_route_in_any_direction": {"hops_in_a_repeat": 4, "repeat_A": 2.69, "highest_hop": 2, "migration_barrier_eV": {"r²SCAN": 1.78, "PBEsol": 1.92, "RPBE": 1.65}}}, {"defect": "V as an interstitial, or on a site beside an interstitial Rh atom", "not_calculated": "The learned potential put this defect's forms, and any routes that it found, over 1 eV above another's."}], "at_the_interface": [{"defect": "V on a site", "searched": {"PET-MAD": {"starts": 28, "forms": 12}, "r²SCAN": {"forms": 5}}, "forms": [{"form": "A", "V": {"height_A": -3.37, "neighbours_A": {"Rh": [2.59, 2.62, 2.62, 2.62, 2.63, 2.63, 2.64, 2.66, 2.67, 2.73, 2.78, 2.81]}, "next_atom_beyond_those_A": 3.76, "Voronoi_volume_A3": 13.4, "from_the_nearest_Rh_site_A": 0.04, "Bader_charge_e": 1.28, "moment_muB": 0.0}, "over_the_lowest_form_eV": {"r²SCAN": 0.0}}, {"form": "B", "V": {"height_A": -3.41, "neighbours_A": {"Rh": [2.59, 2.59, 2.59, 2.65, 2.65, 2.65, 2.67, 2.67, 2.67, 2.69, 2.69, 2.69]}, "next_atom_beyond_those_A": 3.76, "Voronoi_volume_A3": 13.2, "from_the_nearest_Rh_site_A": 0.02, "Bader_charge_e": 1.28, "moment_muB": 0.0}, "over_the_lowest_form_eV": {"r²SCAN": 0.03}}, {"form": "C", "V": {"height_A": -3.38, "neighbours_A": {"Rh": [2.57, 2.62, 2.63, 2.63, 2.64, 2.65, 2.66, 2.68, 2.69, 2.71, 2.73, 2.76]}, "next_atom_beyond_those_A": 3.74, "Voronoi_volume_A3": 13.3, "from_the_nearest_Rh_site_A": 0.04, "Bader_charge_e": 1.28, "moment_muB": 0.0}, "over_the_lowest_form_eV": {"r²SCAN": 0.06}}], "lowest_form_over_the_lowest_state_of_V_here_eV": {"r²SCAN": 0.0, "PBEsol": 0.0, "RPBE": 0.0}}, {"defect": "V in place of Rh, with one Rh vacancy", "searched": {"PET-MAD": {"starts": 292, "forms": 275, "paths": 397}, "r²SCAN": {"forms": 24, "paths": 10, "further_tops_looked_at": 4}}, "forms": [{"form": "A", "V": {"height_A": -3.37, "neighbours_A": {"Rh": [2.58, 2.61, 2.61, 2.62, 2.63, 2.65, 2.66, 2.67, 2.67, 2.74, 2.79, 2.81]}, "next_atom_beyond_those_A": 3.75, "Voronoi_volume_A3": 13.4, "from_the_nearest_Rh_site_A": 0.05, "Bader_charge_e": 1.3, "moment_muB": 0.0}, "emptiest_Rh_site_before_it_was_emptied": {"height_A": -3.35, "neighbours_A": {"Rh": [2.65, 2.65, 2.66, 2.68, 2.68, 2.68, 2.69, 2.7, 2.71, 2.71, 2.76, 2.79]}, "next_atom_beyond_those_A": 3.76, "Voronoi_volume_A3": 13.9}, "nearest_atom_to_that_site_now_A": 2.46, "V_to_that_A": 5.36, "over_the_lowest_form_eV": {"r²SCAN": 0.0}}, {"form": "B", "V": {"height_A": -3.36, "neighbours_A": {"Rh": [2.59, 2.61, 2.62, 2.62, 2.63, 2.64, 2.65, 2.66, 2.68, 2.74, 2.78, 2.82]}, "next_atom_beyond_those_A": 3.76, "Voronoi_volume_A3": 13.4, "from_the_nearest_Rh_site_A": 0.08, "Bader_charge_e": 1.28, "moment_muB": 0.0}, "emptiest_Rh_site_before_it_was_emptied": {"height_A": -1.18, "neighbours_A": {"Ti": [2.34], "Rh": [2.65, 2.65, 2.65, 2.66, 2.68, 2.69, 2.7, 2.71, 2.73]}, "next_atom_beyond_those_A": 3.4, "Voronoi_volume_A3": 14.0}, "nearest_atom_to_that_site_now_A": 2.13, "V_to_that_A": 5.88, "over_the_lowest_form_eV": {"r²SCAN": 0.04}}, {"form": "C", "V": {"height_A": -3.36, "neighbours_A": {"Rh": [2.59, 2.62, 2.62, 2.63, 2.63, 2.64, 2.65, 2.66, 2.67, 2.74, 2.78, 2.81]}, "next_atom_beyond_those_A": 3.76, "Voronoi_volume_A3": 13.4, "from_the_nearest_Rh_site_A": 0.08, "Bader_charge_e": 1.28, "moment_muB": 0.0}, "emptiest_Rh_site_before_it_was_emptied": {"height_A": -1.18, "neighbours_A": {"Ti": [2.34], "Rh": [2.65, 2.65, 2.65, 2.66, 2.68, 2.69, 2.7, 2.71, 2.73]}, "next_atom_beyond_those_A": 3.4, "Voronoi_volume_A3": 14.0}, "nearest_atom_to_that_site_now_A": 2.13, "V_to_that_A": 6.03, "over_the_lowest_form_eV": {"r²SCAN": 0.05}}, {"form": "D", "V": {"height_A": -3.35, "neighbours_A": {"Rh": [2.59, 2.59, 2.59, 2.61, 2.61, 2.62, 2.65, 2.7, 2.7, 2.77, 2.8]}, "next_atom_beyond_those_A": 3.75, "Voronoi_volume_A3": 14.2, "from_the_nearest_Rh_site_A": 0.04, "Bader_charge_e": 1.27, "moment_muB": 0.0}, "emptiest_Rh_site_before_it_was_emptied": {"height_A": -3.34, "neighbours_A": {"Rh": [2.66, 2.67, 2.67, 2.68, 2.69, 2.69, 2.69, 2.7, 2.71, 2.72, 2.73, 2.74]}, "next_atom_beyond_those_A": 3.73, "Voronoi_volume_A3": 13.9}, "nearest_atom_to_that_site_now_A": 2.54, "V_to_that_A": 2.66, "over_the_lowest_form_eV": {"r²SCAN": 0.32}}, {"form": "E", "V": {"height_A": -3.38, "neighbours_A": {"Rh": [2.53, 2.61, 2.62, 2.63, 2.64, 2.66, 2.66, 2.69, 2.7, 2.71, 2.72]}, "next_atom_beyond_those_A": 3.71, "Voronoi_volume_A3": 14.2, "from_the_nearest_Rh_site_A": 0.04, "Bader_charge_e": 1.27, "moment_muB": 0.0}, "emptiest_Rh_site_before_it_was_emptied": {"height_A": -3.33, "neighbours_A": {"Rh": [2.66, 2.67, 2.67, 2.67, 2.67, 2.69, 2.69, 2.69, 2.7, 2.73, 2.77, 2.79]}, "next_atom_beyond_those_A": 3.79, "Voronoi_volume_A3": 13.9}, "nearest_atom_to_that_site_now_A": 2.6, "V_to_that_A": 2.68, "over_the_lowest_form_eV": {"r²SCAN": 0.38}}, {"form": "F", "V": {"height_A": -3.39, "neighbours_A": {"Rh": [2.57, 2.59, 2.59, 2.61, 2.62, 2.63, 2.64, 2.68, 2.68, 2.69, 2.71]}, "next_atom_beyond_those_A": 3.71, "Voronoi_volume_A3": 13.7, "from_the_nearest_Rh_site_A": 0.09, "Bader_charge_e": 1.27, "moment_muB": 0.0}, "emptiest_Rh_site_before_it_was_emptied": {"height_A": -1.06, "neighbours_A": {"Ti": [2.47, 2.78], "Rh": [2.62, 2.66, 2.68, 2.71, 2.72, 2.73, 2.74, 2.77, 2.8]}, "next_atom_beyond_those_A": 3.13, "Voronoi_volume_A3": 14.2}, "nearest_atom_to_that_site_now_A": 2.37, "V_to_that_A": 2.78, "over_the_lowest_form_eV": {"r²SCAN": 0.7}}], "lowest_form_over_the_lowest_state_of_V_here_eV": {"r²SCAN": 1.38, "PBEsol": 1.51, "RPBE": 1.32}, "main_hops": [{"hop": 1, "between_forms": ["one that isn't listed", "one that isn't listed"], "atoms_that_move_A": [["V", 2.69]], "V_at_the_top": {"height_A": -3.3, "neighbours_A": {"Rh": [2.37, 2.38, 2.41, 2.49]}, "next_atom_beyond_those_A": 2.92, "Voronoi_volume_A3": 17.0, "Bader_charge_e": 1.26, "moment_muB": 1.2}, "top_over_the_lowest_form_eV": {"r²SCAN": 1.68}}, {"hop": 2, "between_forms": ["D", "E"], "atoms_that_move_A": [["V", 2.67]], "V_at_the_top": {"height_A": -3.34, "neighbours_A": {"Rh": [2.35, 2.38, 2.46, 2.49, 2.78, 2.89, 2.9, 3.06]}, "next_atom_beyond_those_A": 3.44, "Voronoi_volume_A3": 16.9, "Bader_charge_e": 1.26, "moment_muB": 1.19}, "top_over_its_two_ends_eV": {"r²SCAN": [1.38, 1.32]}, "top_over_the_lowest_form_eV": {"r²SCAN": 1.7}}, {"hop": 3, "between_forms": ["one that isn't listed", "one that isn't listed"], "atoms_that_move_A": [["Rh", 2.53]], "Rh_at_the_top": {"height_A": -3.18, "neighbours_A": {"V": [2.28], "Rh": [2.49, 2.56, 2.72, 2.74, 2.79]}, "next_atom_beyond_those_A": 3.2, "Voronoi_volume_A3": 17.6, "Bader_charge_e": -0.14, "moment_muB": -0.0}, "top_over_the_lowest_form_eV": {"r²SCAN": 1.7}}, {"hop": 4, "between_forms": ["E", "F"], "atoms_that_move_A": [["Rh", 2.48]], "Rh_at_the_top": {"height_A": -2.33, "neighbours_A": {"V": [2.32], "Rh": [2.51, 2.57, 2.67, 2.74, 2.77]}, "next_atom_beyond_those_A": 3.09, "Voronoi_volume_A3": 17.3, "Bader_charge_e": -0.18, "moment_muB": -0.0}, "top_over_its_two_ends_eV": {"r²SCAN": [1.35, 1.03]}, "top_over_the_lowest_form_eV": {"r²SCAN": 1.73}}], "lowest_route_along_[-101]": {"hops_in_a_repeat": 23, "repeat_A": {"[-101]": 10.75, "[1-21]": 0.0}, "highest_hop": 4, "migration_barrier_eV": {"r²SCAN": 1.73, "PBEsol": 2.0, "RPBE": 1.59}}, "lowest_route_along_[1-21]": {"hops_in_a_repeat": 23, "repeat_A": {"[-101]": 5.37, "[1-21]": 9.31}, "highest_hop": 4, "migration_barrier_eV": {"r²SCAN": 1.73, "PBEsol": 2.0, "RPBE": 1.59}}}, {"defect": "V as an interstitial, or on a site beside an interstitial Rh atom", "not_calculated": "The learned potential put this defect's forms, and any routes that it found, over 1 eV above another's."}], "result": {"in the perfect crystal": {"carried_in_r²SCAN_by": "V in place of Rh, with one Rh vacancy", "activation_energy_eV": {"r²SCAN": 3.53, "PBEsol": 3.91, "RPBE": 3.29}}, "along [-101]": {"carried_in_r²SCAN_by": "V in place of Rh, with one Rh vacancy", "activation_energy_eV": {"r²SCAN": 3.12, "PBEsol": 3.51, "RPBE": 2.91}}, "along [1-21]": {"carried_in_r²SCAN_by": "V in place of Rh, with one Rh vacancy", "activation_energy_eV": {"r²SCAN": 3.12, "PBEsol": 3.51, "RPBE": 2.91}}, "segregation_energy_eV_negative_if_bound": {"r²SCAN": 0.23, "PBEsol": 0.17, "RPBE": 0.18}, "easiest_top_over_the_lowest_state_in_the_perfect_crystal_eV": {"r²SCAN": 3.34, "PBEsol": 3.68, "RPBE": 3.09}, "easiest_direction_less_the_perfect_crystal_eV": {"r²SCAN": -0.41, "PBEsol": -0.4, "RPBE": -0.38}, "agreement": "The methods agree on the sign. In r²SCAN, PBEsol and RPBE the activation energy is lower along the interface. They span 0.03 eV, or 7% of the largest.", "with_the_segregation_energy_counted": {"about": "That difference plus the segregation energy is the change in the activation energy of the flux of V, while it's dilute and in equilibrium with the perfect crystal. A strongly bound one soon fills its sites, and then gains less.", "easiest_direction_less_the_perfect_crystal_eV": {"r²SCAN": -0.19, "PBEsol": -0.23, "RPBE": -0.19}, "agreement": "The methods agree on the sign. In r²SCAN, PBEsol and RPBE that flux has a lower activation energy along the interface. They span 0.04 eV, or 17% of the largest."}, "log10_rates": {"about": "The common logarithm of (kT/h) exp(−E/kT), per second, with that activation energy as E. The prefactor is assumed, and entropies and correlation are left out, so it may be off by a few powers of ten.", "at_100_C": {"easiest direction": {"r²SCAN": -29.2, "PBEsol": -34.5, "RPBE": -26.4, "spread": 8.1}, "perfect crystal": {"r²SCAN": -34.8, "PBEsol": -39.9, "RPBE": -31.5, "spread": 8.4}}, "at_400_C": {"easiest direction": {"r²SCAN": -10.2, "PBEsol": -13.1, "RPBE": -8.6, "spread": 4.5}, "perfect crystal": {"r²SCAN": -13.3, "PBEsol": -16.1, "RPBE": -11.5, "spread": 4.6}}}}, "structures": {"of": "V in place of Rh, with one Rh vacancy, at the interface, relaxed in r²SCAN", "cell_A": [[10.7495, 0.0, 0.0], [-5.3747, 9.3093, 0.0], [5.3747, -3.1031, 22.6404]], "interface_at_z_A": 11.32, "symbols": "N N N N N N N N N N N N N Ti Ti Ti Ti Ti Ti Ti Ti Ti Ti Ti Ti Ti Rh Rh Rh Rh Rh Rh Rh Rh Rh Rh Rh Rh Rh Rh Rh Rh Ti Ti Ti Ti Ti Ti Ti Ti Ti Ti Ti Ti Ti N N N N N N N N N N N N N Ti Ti Ti Ti Ti Ti Ti Ti Ti Ti Ti Ti Ti N N N N N N N N N N N N N Ti Ti Ti Ti Ti Ti Ti Ti Ti Ti Ti Ti Ti Rh Rh Rh Rh Rh Rh Rh Rh Rh Rh Rh Rh Rh Rh Rh Rh Rh Rh Rh Rh Rh Rh Rh Rh Rh Rh Rh Rh Rh Rh Rh Rh Rh Rh Rh Rh Rh Rh Rh Rh Rh Rh Rh Rh Rh Rh Rh Rh Rh Rh Rh Rh Rh Rh Rh Rh Rh Rh Rh Rh Rh Rh Rh Rh Rh Rh Rh Rh Rh Rh Rh Rh Rh Rh Rh Rh Rh Rh V", "lowest_form_A": [[9.93, 3.37, 18.46], [12.0, 1.18, 18.49], [2.04, 4.05, 18.47], [14.06, -0.97, 18.46], [4.16, 1.89, 18.52], [4.92, 4.77, 18.52], [-0.01, 6.21, 18.44], [6.21, -0.24, 18.47], [7.03, 2.67, 18.52], [7.85, 5.52, 18.47], [8.24, -2.38, 18.46], [9.1, 0.5, 18.49], [11.13, -1.67, 18.49], [8.7, 2.19, 19.66], [10.74, 0.0, 19.64], [11.54, 2.84, 19.67], [12.8, -2.11, 19.67], [2.91, 0.68, 19.66], [3.64, 3.53, 19.66], [9.51, 5.06, 19.66], [4.99, -1.45, 19.66], [5.87, 1.4, 19.66], [6.59, 4.39, 19.66], [1.61, 5.72, 19.66], [7.88, -0.72, 19.67], [4.5, 6.45, 19.66], [-0.01, 6.21, 21.76], [3.95, -0.75, 21.79], [2.63, 1.65, 21.8], [1.39, 3.95, 21.79], [2.73, 6.26, 21.79], [6.63, -0.76, 21.79], [5.28, 1.58, 21.92], [4.09, 3.95, 21.92], [5.47, 6.21, 21.8], [9.43, -0.79, 21.76], [8.0, 1.46, 21.8], [6.73, 3.8, 21.92], [8.09, 6.13, 21.79], [12.08, -0.73, 21.76], [10.71, 1.54, 21.76], [9.42, 3.81, 21.79], [7.42, 7.14, 12.38], [9.54, 4.94, 12.31], [4.89, -1.37, 12.4], [0.87, 2.88, 12.38], [1.73, 5.8, 12.39], [7.84, -0.66, 12.4], [2.85, 0.74, 12.38], [3.75, 3.61, 12.41], [4.57, 6.48, 12.38], [10.74, 0.01, 12.41], [5.75, 1.48, 12.39], [6.61, 4.28, 12.38], [8.69, 2.13, 12.38], [-1.66, 6.66, 13.51], [0.44, 4.56, 13.53], [1.21, 7.44, 13.54], [2.5, 2.4, 13.59], [3.32, 5.27, 13.59], [9.49, -1.17, 13.57], [4.53, 0.27, 13.58], [5.37, 3.12, 13.6], [6.19, 5.96, 13.58], [12.39, -0.49, 13.56], [7.43, 0.99, 13.58], [8.28, 3.82, 13.55], [10.36, 1.69, 13.56], [7.86, 5.49, 14.75], [9.93, 3.36, 14.76], [-0.01, 6.22, 14.73], [12.0, 1.2, 14.79], [2.07, 4.07, 14.77], [2.89, 6.95, 14.77], [3.29, -0.95, 14.76], [4.14, 1.91, 14.78], [4.95, 4.78, 14.78], [11.15, -1.67, 14.78], [6.19, -0.21, 14.77], [7.03, 2.65, 14.77], [9.09, 0.5, 14.79], [9.51, 5.02, 16.0], [11.58, 2.87, 16.02], [1.65, 5.74, 16.01], [2.89, 0.72, 16.03], [3.72, 3.59, 16.04], [4.53, 6.46, 16.03], [4.95, -1.42, 16.01], [5.79, 1.45, 16.04], [6.61, 4.31, 16.04], [12.81, -2.15, 16.02], [7.84, -0.7, 16.02], [8.68, 2.17, 16.03], [10.74, 0.01, 16.02], [8.27, 3.84, 17.28], [10.34, 1.68, 17.26], [0.42, 4.54, 17.27], [12.4, -0.48, 17.26], [2.48, 2.38, 17.28], [3.29, 5.26, 17.29], [9.09, 6.68, 17.27], [4.55, 0.24, 17.28], [5.37, 3.11, 17.31], [6.18, 5.98, 17.28], [6.6, -1.9, 17.27], [7.45, 0.97, 17.28], [9.49, -1.18, 17.26], [-4.04, 8.55, 1.43], [-0.04, 1.53, 1.43], [-1.4, 3.87, 1.44], [-2.7, 6.25, 1.45], [-1.35, 8.57, 1.45], [2.65, 1.55, 1.41], [1.29, 3.85, 1.44], [-0.01, 6.2, 1.48], [1.36, 8.5, 1.45], [5.38, 1.54, 1.41], [4.01, 3.86, 1.41], [2.7, 6.17, 1.45], [4.04, 8.51, 1.44], [8.05, 1.53, 1.42], [6.69, 3.89, 1.41], [5.38, 6.21, 1.41], [-2.7, 7.76, 3.64], [1.32, 0.77, 3.62], [-0.04, 3.08, 3.63], [-1.37, 5.42, 3.63], [-0.01, 7.74, 3.62], [4.02, 0.78, 3.63], [2.66, 3.09, 3.6], [1.33, 5.41, 3.63], [2.68, 7.73, 3.63], [6.7, 0.76, 3.62], [5.36, 3.09, 3.62], [4.03, 5.4, 3.63], [5.37, 7.74, 3.63], [9.38, 0.75, 3.62], [8.04, 3.09, 3.6], [6.7, 5.42, 3.63], [-1.38, 6.96, 5.82], [2.66, -0.04, 5.83], [1.32, 2.29, 5.81], [-0.04, 4.63, 5.81], [1.32, 6.97, 5.8], [5.36, 0.01, 5.84], [4.03, 2.29, 5.84], [2.66, 4.62, 5.81], [4.01, 6.96, 5.83], [8.05, -0.02, 5.82], [6.67, 2.31, 5.85], [5.36, 4.64, 5.82], [6.72, 6.95, 5.87], [10.73, -0.02, 5.83], [9.37, 2.31, 5.81], [8.03, 4.65, 5.82], [4.04, -0.77, 7.99], [2.72, 1.52, 8.01], [1.31, 3.82, 7.98], [2.65, 6.14, 7.99], [6.7, -0.77, 7.98], [4.02, 3.8, 8.01], [5.32, 6.16, 8.02], [9.38, -0.81, 8.02], [7.99, 1.55, 8.01], [6.66, 3.87, 8.0], [9.23, 5.54, 9.99], [12.08, -0.8, 8.02], [10.71, 1.53, 8.01], [9.33, 3.87, 7.96], [1.2, 5.34, 10.16], [0.02, 7.7, 10.14], [4.09, 0.76, 10.24], [2.62, 3.02, 10.27], [3.92, 5.34, 10.28], [2.69, 7.65, 10.25], [6.75, 0.72, 10.25], [5.34, 3.09, 10.28], [6.68, 5.5, 10.24], [5.37, 7.76, 10.29], [9.36, 0.72, 10.3], [7.98, 3.17, 10.25], [-0.02, 6.18, 7.93], [-2.68, 7.84, 10.25], [1.27, 0.79, 10.3], [-0.15, 3.08, 10.24], [5.38, 1.55, 7.95]], "top_of_the_easiest_route_A": [[9.93, 3.37, 18.46], [12.0, 1.18, 18.49], [2.04, 4.05, 18.47], [14.06, -0.97, 18.46], [4.16, 1.89, 18.52], [4.92, 4.77, 18.52], [-0.01, 6.21, 18.44], [6.21, -0.24, 18.47], [7.03, 2.67, 18.52], [7.85, 5.52, 18.47], [8.24, -2.38, 18.46], [9.1, 0.5, 18.49], [11.13, -1.67, 18.49], [8.7, 2.19, 19.66], [10.74, 0.0, 19.64], [11.54, 2.84, 19.67], [12.8, -2.11, 19.67], [2.91, 0.68, 19.66], [3.64, 3.53, 19.66], [9.51, 5.06, 19.66], [4.99, -1.45, 19.66], [5.87, 1.4, 19.66], [6.59, 4.39, 19.66], [1.61, 5.72, 19.66], [7.88, -0.72, 19.67], [4.5, 6.45, 19.66], [-0.01, 6.21, 21.76], [3.95, -0.75, 21.79], [2.63, 1.65, 21.8], [1.39, 3.95, 21.79], [2.73, 6.26, 21.79], [6.63, -0.76, 21.79], [5.28, 1.58, 21.92], [4.09, 3.95, 21.92], [5.47, 6.21, 21.8], [9.43, -0.79, 21.76], [8.0, 1.46, 21.8], [6.73, 3.8, 21.92], [8.09, 6.13, 21.79], [12.08, -0.73, 21.76], [10.71, 1.54, 21.76], [9.42, 3.81, 21.79], [7.44, 7.11, 12.34], [9.54, 4.92, 12.39], [4.91, -1.46, 12.39], [0.88, 2.86, 12.38], [1.75, 5.77, 12.41], [7.86, -0.68, 12.41], [2.87, 0.72, 12.29], [3.77, 3.6, 12.41], [4.59, 6.47, 12.38], [10.76, -0.0, 12.41], [5.81, 1.48, 12.4], [6.64, 4.26, 12.42], [8.7, 2.12, 12.39], [-1.66, 6.64, 13.54], [0.47, 4.54, 13.55], [1.24, 7.42, 13.54], [2.52, 2.38, 13.57], [3.34, 5.26, 13.6], [9.51, -1.18, 13.57], [4.55, 0.24, 13.49], [5.39, 3.11, 13.62], [6.21, 5.96, 13.58], [12.43, -0.49, 13.52], [7.44, 0.98, 13.61], [8.28, 3.8, 13.59], [10.37, 1.68, 13.56], [7.86, 5.49, 14.77], [9.94, 3.34, 14.78], [0.01, 6.2, 14.75], [12.02, 1.19, 14.77], [2.09, 4.05, 14.77], [2.9, 6.94, 14.78], [3.31, -0.95, 14.74], [4.15, 1.89, 14.76], [4.97, 4.78, 14.79], [11.17, -1.67, 14.78], [6.19, -0.23, 14.76], [7.04, 2.64, 14.8], [9.11, 0.49, 14.79], [9.52, 5.01, 16.02], [11.59, 2.86, 16.02], [1.66, 5.73, 16.01], [2.9, 0.7, 16.02], [3.73, 3.57, 16.04], [4.55, 6.45, 16.03], [4.96, -1.43, 16.0], [5.79, 1.43, 16.04], [6.62, 4.3, 16.05], [12.82, -2.15, 16.02], [7.85, -0.7, 16.02], [8.69, 2.16, 16.04], [10.76, 0.0, 16.02], [8.27, 3.84, 17.29], [10.35, 1.68, 17.26], [0.42, 4.54, 17.27], [12.4, -0.49, 17.26], [2.48, 2.37, 17.28], [3.29, 5.25, 17.29], [9.09, 6.68, 17.27], [4.55, 0.23, 17.28], [5.37, 3.1, 17.31], [6.18, 5.97, 17.28], [6.61, -1.9, 17.27], [7.45, 0.97, 17.28], [9.5, -1.18, 17.27], [-4.06, 8.57, 1.42], [-0.06, 1.55, 1.42], [-1.42, 3.88, 1.44], [-2.72, 6.26, 1.44], [-1.36, 8.58, 1.45], [2.64, 1.57, 1.41], [1.28, 3.87, 1.46], [-0.03, 6.22, 1.49], [1.35, 8.52, 1.44], [5.36, 1.56, 1.41], [3.99, 3.87, 1.41], [2.68, 6.18, 1.45], [4.02, 8.53, 1.43], [8.03, 1.54, 1.4], [6.67, 3.91, 1.41], [5.36, 6.23, 1.42], [-2.73, 7.79, 3.62], [1.28, 0.81, 3.59], [-0.07, 3.12, 3.62], [-1.4, 5.43, 3.6], [-0.04, 7.78, 3.64], [3.99, 0.8, 3.63], [2.64, 3.11, 3.62], [1.3, 5.44, 3.64], [2.65, 7.77, 3.63], [6.68, 0.79, 3.6], [5.33, 3.11, 3.61], [4.0, 5.43, 3.62], [5.34, 7.77, 3.62], [9.35, 0.79, 3.62], [8.0, 3.11, 3.62], [6.67, 5.45, 3.62], [-1.4, 7.01, 5.79], [2.65, 0.01, 5.82], [1.27, 2.34, 5.79], [-0.07, 4.68, 5.8], [1.3, 7.01, 5.81], [5.3, 0.04, 5.9], [3.98, 2.33, 5.83], [2.63, 4.65, 5.82], [3.97, 7.0, 5.82], [8.0, 0.04, 5.81], [6.63, 2.33, 5.84], [5.31, 4.65, 5.83], [6.64, 7.0, 5.81], [10.69, 0.02, 5.81], [9.33, 2.36, 5.81], [7.98, 4.67, 5.81], [-0.08, 6.27, 7.95], [2.52, 1.58, 7.95], [1.26, 3.87, 7.99], [2.62, 6.18, 8.0], [6.69, -0.71, 7.99], [3.99, 3.8, 8.02], [5.3, 6.2, 8.01], [9.33, -0.77, 8.02], [7.96, 1.6, 8.01], [6.61, 3.84, 8.0], [7.97, 6.26, 7.98], [12.05, -0.74, 8.02], [10.63, 1.59, 8.01], [9.29, 3.95, 7.99], [1.22, 5.44, 10.16], [0.04, 7.88, 10.13], [4.71, 0.96, 8.99], [2.65, 3.04, 10.25], [3.93, 5.38, 10.26], [2.73, 7.69, 10.28], [6.87, 0.79, 10.37], [5.36, 3.14, 10.37], [6.64, 5.53, 10.27], [5.4, 7.82, 10.3], [9.41, 0.78, 10.3], [8.0, 3.24, 10.26], [-1.43, 5.66, 10.19], [-2.6, 8.1, 10.24], [1.25, 0.87, 10.28], [-0.15, 3.17, 10.26], [3.89, -0.88, 7.85]]}, "notes_on_the_results": {"doubts": ["For V in place of Rh, with one Rh vacancy, at the interface: the host can rebuild around it into a structure that is 0.73 eV lower in r²SCAN, at the relaxations' settings. That was set aside, so its forms here are only metastable, and a route through rebuilt ones might have a lower top."]}, "run_times": ["search for forms and paths on the learned potential PET-MAD, 15 runs (107 to 187 atoms): 2 to 3,213 s each on 8 vCPUs (AMD EPYC, Intel Xeon).", "search for forms and paths on the learned potential PET-MAD, 2 runs (186 to 188 atoms): 3,260 to 8,711 s each on 16 vCPUs (AMD EPYC, Intel Xeon).", "force constants on the learned potential PET-MAD, from which DFT's optimiser starts, 27 runs (186 to 187 atoms): 52 to 188 s each on 8 vCPUs (AMD EPYC, Intel Xeon).", "r²SCAN relaxations of forms, paths and saddles in the DFT code, 27 runs (186 to 187 atoms): 28 to 180 s each on one H100.", "r²SCAN single point, with a search for lower electronic states, in the DFT code, 19 runs (107 to 187 atoms): 26 to 113 s each on one H100.", "PBEsol stresses of the perfect crystal, for its lattice, in the DFT code (1 atoms): 6 s on 16 vCPUs (AMD EPYC).", "PBEsol single point, with a search for lower electronic states, in the DFT code, 9 runs (107 to 187 atoms): 21 to 68 s each on one H100.", "RPBE stresses of the perfect crystal, for its lattice, in the DFT code (1 atoms): 5 s on 16 vCPUs (AMD EPYC).", "RPBE single point, with a search for lower electronic states, in the DFT code, 10 runs (107 to 187 atoms): 21 to 75 s each on one H100.", "r²SCAN relaxations of forms, paths and saddles in the DFT code, 6 runs (107 to 186 atoms): 500 to 4,502 s each on 16 vCPUs (AMD EPYC 9755, Intel Xeon 6975P-C, Intel Xeon Platinum 8488C).", "r²SCAN single point, with a search for lower electronic states, in the DFT code (187 atoms): 116 s on one H200.", "PBEsol single point, with a search for lower electronic states, in the DFT code, 2 runs (108 to 187 atoms): 21 to 75 s each on one H200.", "RPBE single point, with a search for lower electronic states, in the DFT code (108 atoms): 22 s on one H200."]}